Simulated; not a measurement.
{"formula": "Nb2VSe4", "space_group": "C2/m", "property": "electric field gradients and quadrupole couplings", "method": {"name": "r²SCAN", "program": "dft", "known_error": "In our tests on 74 crystals, none a known magnet or with a U, 83 quadrupole couplings lay typically 10% from the measured ones, but small ones can be far off, and in four salts with nearly degenerate d orbitals Fe's Mössbauer splittings were mostly 1.6 to 3 times too large."}, "notes": ["The gradients are for atoms at rest. Vzz is the tensor's principal value of largest size. A coupling is the size of eQVzz/h, for the isotope's tabulated quadrupole moment Q (Stone, IAEA, INDC(NDS)-0833, 2021). A site's number counts its element's sites in the structure's order.", "The gradients are those of the magnetic state, whose order, uneven filling of the orbitals or slight distortion can give a site a gradient or an asymmetry that the structure's symmetry forbids. Where it makes a site's atoms differ, the largest is given. An NQR line leaves out the hyperfine field of that order, which would split it.", "The remaining notes are on the crystal's structure and ground state.", "Without a U, r²SCAN can turn an insulating sulfide or selenide with moments into a metal, as r²SCAN did GaV₄S₈ in our tests, though most such metals had no gap in HSE06 either.", "r²SCAN can give a metal moments that are too large, or that the real one lacks, and can choose the wrong order."], "caution": "Some of these results are doubtful; see the notes after them.", "structure": {"cell": {"a": 13.822, "b": 3.533, "c": 6.338, "beta": 115.88}, "sites": [["Nb", "4i", 0.2563, 0, 0.321], ["V", "2a", 0, 0, 0], ["Se", "4i", 0.1024, 0, 0.447], ["Se", "4i", 0.3632, 0, 0.022]], "relaxed_in": "r²SCAN", "starting_structure": "a calculated one from the Materials Project"}, "values": {"sites": {"Nb": {"Vzz_1e21_V_per_m2": -2.22, "asymmetry": 0.35, "Vzz_axis": "towards a neighbouring Se", "isotope": "93Nb", "quadrupole_coupling_size_MHz": 17.2, "highest_NQR_line_MHz": 2.83}, "V": {"Vzz_1e21_V_per_m2": 0.49, "asymmetry": 0.84, "isotope": "51V", "quadrupole_coupling_size_MHz": 0.619, "highest_NQR_line_MHz": 0.123}, "Se1": {"Vzz_1e21_V_per_m2": -3.85, "asymmetry": 0.62}, "Se2": {"Vzz_1e21_V_per_m2": -2.66, "asymmetry": 0.7}}}, "ground_state": {"method": "r²SCAN", "program": "dft", "energy_above_hull_meV_per_atom": 16, "magnetic_order": "antiferromagnetic"}, "notes_on_the_results": {"notes": ["By Löwdin's projections, Nb's d orbitals hold 4.21 electrons, and dxy + dx²−y² − (dxz + dyz)/2 − dz² is −0.19, with z along the axis of Vzz. These counts move charge from anions to cations, so they compare only between sites with like neighbours, and to about 0.03 electron. A positive imbalance makes Vzz more positive, but uneven p orbitals, which aren't counted, often outweigh it.", "At V, Se1 and Se2, a coarser mesh of k-points may change the gradient by up to a quarter, or by 0.04 × 10²¹ V/m² where it is small.", "Where the asymmetry is near 1, Vzz's sign and axis say little.", "The remaining notes are on the crystal's structure and ground state.", "In its magnetic order, a distortion shifts atoms by up to 0.01 Å, which is averaged out in the structure that is given."]}, "run_times": {"this_property": ["r²SCAN single point with electric field gradients, 2 runs (14 atoms, spin-polarised): 54 s (336 k-points) and 1.8 min (720 k-points) on 16 vCPUs (AMD EPYC).", "r²SCAN single point (14 atoms, 336 k-points, spin-polarised): 92 s on 16 vCPUs (AMD EPYC).", "Together these used 68 vCPU-minutes."]}}